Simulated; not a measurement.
{"formula": "La2Ir5Ga2", "space_group": "R-3m", "property": "electric field gradients and quadrupole couplings", "method": {"name": "r²SCAN", "program": "dft", "known_error": "These runs use's own PAW data, which differ from the ground state's."}, "notes": ["The gradients are for atoms at rest. Vzz is the tensor's principal value of largest size. A coupling is the size of eQVzz/h, for the isotope's tabulated quadrupole moment Q (Stone, IAEA, INDC(NDS)-0833, 2021). A site's number counts its element's sites in the structure's order.", "Spin–orbit coupling is left out, which can move the gradients at and beside Ir. In our tests it moved some heavy elements' by next to nothing, and Bi's in Bi₂Se₃ by over half."], "caution": "Some of these results are doubtful; see the notes after them.", "structure": {"cell": {"a": 5.577, "c": 36.324}, "sites": [["La", "6c", 0, 0, 0.3527], ["La", "6c", 0, 0, 0.4504], ["Ir", "3a", 0, 0, 0], ["Ir", "9d", 0.5, 0, 0.5], ["Ir", "18h", 0.165, 0.835, 0.7248], ["Ga", "6c", 0, 0, 0.112], ["Ga", "6c", 0, 0, 0.2202]], "relaxed_in": "r²SCAN", "starting_structure": "a guess, made by putting other elements into another crystal's structure, and relaxing or resizing it with learned potentials"}, "values": {"sites": {"La1": {"Vzz_1e21_V_per_m2": 1.86, "asymmetry": 0.0, "isotope": "139La", "quadrupole_coupling_size_MHz": 9.25, "highest_NQR_line_MHz": 1.98}, "La2": {"Vzz_1e21_V_per_m2": 11.2, "asymmetry": 0.0, "isotope": "139La", "quadrupole_coupling_size_MHz": 55.5, "highest_NQR_line_MHz": 11.9}, "Ir1": {"Vzz_1e21_V_per_m2": -18.1, "asymmetry": 0.0, "Vzz_axis": "along c", "isotope": "191Ir", "quadrupole_coupling_size_MHz": 357, "highest_NQR_line_MHz": 178}, "Ir2": {"Vzz_1e21_V_per_m2": 17.7, "asymmetry": 0.82, "Vzz_axis": "along c", "isotope": "191Ir", "quadrupole_coupling_size_MHz": 349, "highest_NQR_line_MHz": 193}, "Ir3": {"Vzz_1e21_V_per_m2": -21.7, "asymmetry": 0.23, "Vzz_axis": "at 56° to its shortest bond (to Ga)", "isotope": "191Ir", "quadrupole_coupling_size_MHz": 429, "highest_NQR_line_MHz": 216}, "Ga1": {"Vzz_1e21_V_per_m2": -8.57, "asymmetry": 0.0, "isotope": "69Ga", "quadrupole_coupling_size_MHz": 35.4, "highest_NQR_line_MHz": 17.7}, "Ga2": {"Vzz_1e21_V_per_m2": -9.05, "asymmetry": 0.0, "isotope": "69Ga", "quadrupole_coupling_size_MHz": 37.4, "highest_NQR_line_MHz": 18.7}}}, "ground_state": {"method": "r²SCAN", "program": "dft", "energy_above_hull_meV_per_atom": 0, "magnetic_order": "none"}, "notes_on_the_results": {"notes": ["By Löwdin's projections in the DFT code, Ir1's d orbitals hold 7.84 electrons, and dxy + dx²−y² − (dxz + dyz)/2 − dz² is +0.31, with z along the axis of Vzz; Ir2's d orbitals hold 8.06 electrons, and dxy + dx²−y² − (dxz + dyz)/2 − dz² is −0.07, with z along the axis of Vzz; Ir3's d orbitals hold 8.02 electrons, and dxy + dx²−y² − (dxz + dyz)/2 − dz² is +0.24, with z along the axis of Vzz. These counts move charge from anions to cations, so they compare only between sites with like neighbours, and to about 0.03 electron. A positive imbalance makes Vzz more positive, but uneven p orbitals, which aren't counted, often outweigh it.", "The gradient at Ir1, Ir2 and Ir3 is less sure than the known error says.", "At La1, La2, Ga1 and Ga2, a coarser mesh of k-points may change the gradient by up to a quarter, or by 0.04 × 10²¹ V/m² where it is small.", "Where the asymmetry is near 1, Vzz's sign and axis say little."]}, "run_times": {"this_property": ["r²SCAN single point with electric field gradients (18 atoms, 722 k-points): 2.1 min on 4 vCPUs (Intel Xeon).", "r²SCAN single point with electric field gradients on a coarser k-mesh as a check (18 atoms, 338 k-points): 90 s on 4 vCPUs (Intel Xeon).", "r²SCAN single point (18 atoms, 338 k-points): 26 s on 16 vCPUs (AMD EPYC).", "Together these used 21 vCPU-minutes."]}}